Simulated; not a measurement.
{"formula": "RhIrPt2", "space_group": "Pmm2", "property": "electric field gradients and quadrupole couplings", "method": {"name": "r²SCAN", "program": "dft", "known_error": "These runs use's own PAW data, which differ from the ground state's."}, "notes": ["The gradients are for atoms at rest. Vzz is the tensor's principal value of largest size. A coupling is the size of eQVzz/h, for the isotope's tabulated quadrupole moment Q (Stone, IAEA, INDC(NDS)-0833, 2021). A site's number counts its element's sites in the structure's order.", "Spin–orbit coupling is left out, which can move the gradients at and beside Ir and Pt. In our tests it moved some heavy elements' by next to nothing, and Bi's in Bi₂Se₃ by over half."], "caution": "Some of these results are doubtful; see the notes after them.", "values": {"sites": {"Rh": {"Vzz_1e21_V_per_m2": 0.31, "asymmetry": 0.74}, "Ir": {"Vzz_1e21_V_per_m2": 2.4, "asymmetry": 0.07, "Vzz_axis": "along b", "isotope": "191Ir", "quadrupole_coupling_size_MHz": 47.3, "highest_NQR_line_MHz": 23.6}, "Pt1": {"Vzz_1e21_V_per_m2": -1.85, "asymmetry": 0.29}, "Pt2": {"Vzz_1e21_V_per_m2": 1.51, "asymmetry": 0.13}}}, "structure": {"cell": {"a": 2.748, "b": 3.865, "c": 5.505}, "sites": [["Rh", "1a", 0, 0, 0], ["Ir", "1d", 0.5, 0.5, 0.2345], ["Pt", "1a", 0, 0, 0.4858], ["Pt", "1d", 0.5, 0.5, 0.7454]], "relaxed_in": "r²SCAN", "starting_structure": "a calculated one from the Alexandria database"}, "ground_state": {"method": "r²SCAN", "program": "dft", "energy_above_hull_meV_per_atom": 36, "magnetic_order": "none"}, "notes_on_the_results": {"notes": ["By Löwdin's projections in the DFT code, Ir's d orbitals hold 7.85 electrons, and dxy + dx²−y² − (dxz + dyz)/2 − dz² is +0.03, with z along the axis of Vzz. These counts move charge from anions to cations, so they compare only between sites with like neighbours, and to about 0.03 electron. A positive imbalance makes Vzz more positive, but uneven p orbitals, which aren't counted, often outweigh it.", "The gradient at Pt1 and Pt2 is what is left of large parts that cancel.", "The gradient at Ir is less sure than the known error says.", "At Rh, Pt1 and Pt2, a coarser mesh of k-points may change the gradient by up to a quarter, or by 0.04 × 10²¹ V/m² where it is small.", "We haven't compared a gradient at Pt1 and Pt2 with measurement, so the known error doesn't cover it."]}, "run_times": {"this_property": ["r²SCAN single point with electric field gradients (4 atoms, 17,052 k-points): 2.0 min on 16 vCPUs (Intel Xeon).", "r²SCAN single point with electric field gradients on a coarser k-mesh as a check (4 atoms, 6,776 k-points): 1.9 min on 4 vCPUs (Intel Xeon).", "r²SCAN single point (4 atoms, 3,564 k-points): 74 s on 4 vCPUs (Intel Xeon).", "Together these used 44 vCPU-minutes."]}}